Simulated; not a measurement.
{"formula": "C14H19BO4", "space_group": "P2_1", "property": "relaxed structure and formation energy", "method": {"name": "r²SCAN+rVV10", "program": "dft", "known_error": "On molecular and organic crystals with hydrogen in our tests, none with a Hubbard U, it put 14 formation energies 0.1 eV per atom below their measured enthalpies, and made volumes 5% too small, on average. Its competing phases and elements may have used any of our builds. Put on one zero, their energies agreed within 0.13 meV per atom in nine of ten, but about one magnetic run in fifty ended in another state."}, "notes": ["The hull is built from a list of measured and predicted phases of these elements, in the same method. Most of those were relaxed by a learned potential and then loosely by DFT, which in a few left the potential's cell as it was.", "The formation energy leaves out zero-point energy, which matters with so much hydrogen.", "The cohesive energy is relative to free atoms, and not to free molecules.", "An organic compound can lie far above the hull and still keep, since its bonds change only over high barriers.", "The groups are judged by their atoms' distances, and leave out bonds to metals.", "A label such as C1 counts that element's sites, in the structure's order.", "The formation energy is relative to graphite, H₂ molecules, α-rhombohedral B and O₂ molecules.", "Our list of phases has no other structure of this formula, so none was compared.", "In a crystal of molecules, the gap in r²SCAN+rVV10 was typically 35 to 45% narrower than by G₀W₀ in our tests."], "structure": {"cell": {"a": 10.224, "b": 6.11, "c": 11.585, "beta": 113}, "sites": [["C", "2a", 0.0164, 0, 0.1835], ["C", "2a", 0.0173, 0.7111, 0.6346], ["C", "2a", 0.0234, 0.2604, 0.823], ["C", "2a", 0.0841, 0.0974, 0.3187], ["C", "2a", 0.108, 0.6349, 0.9033], ["C", "2a", 0.1749, 0.9312, 0.4141], ["C", "2a", 0.3434, 0.2874, 0.1843], ["C", "2a", 0.3964, 0.546, 0.5661], ["C", "2a", 0.3948, 0.2565, 0.6984], ["C", "2a", 0.4035, 0.176, 0.1115], ["C", "2a", 0.4078, 0.4804, 0.244], ["C", "2a", 0.4079, 0.9405, 0.8356], ["C", "2a", 0.4686, 0.0577, 0.7656], ["C", "2a", 0.4729, 0.7515, 0.8983], ["H", "2a", 0.0424, 0.2718, 0.4603], ["H", "2a", 0.0685, 0.6574, 0.227], ["H", "2a", 0.0694, 0.2081, 0.9208], ["H", "2a", 0.0696, 0.8498, 0.6938], ["H", "2a", 0.0815, 0.8085, 0.8997], ["H", "2a", 0.1023, 0.2374, 0.7821], ["H", "2a", 0.0986, 0.5971, 0.6322], ["H", "2a", 0.1098, 0.8021, 0.4294], ["H", "2a", 0.1377, 0.579, 0.9997], ["H", "2a", 0.199, 0.6136, 0.8774], ["H", "2a", 0.2317, 0.0137, 0.5033], ["H", "2a", 0.2524, 0.8567, 0.3826], ["H", "2a", 0.3017, 0.4941, 0.4867], ["H", "2a", 0.3103, 1.0007, 0.8402], ["H", "2a", 0.3543, 0.0255, 0.0647], ["H", "2a", 0.3624, 0.5696, 0.3002], ["H", "2a", 0.3679, 0.6595, 0.6249], ["H", "2a", 0.427, 0.6613, 0.9537], ["H", "2a", 0.4734, 0.6196, 0.5343], ["B", "2a", 0.2161, 0.1907, 0.2082], ["O", "2a", 0.132, 0.0251, 0.1394], ["O", "2a", 0.1827, 0.2601, 0.3058], ["O", "2a", 0.2814, 0.3209, 0.6961], ["O", "2a", 0.466, 0.3567, 0.6378]], "relaxed_in": "r²SCAN+rVV10", "before_relaxation": {"source": "a measured one from the Crystallography Open Database", "space_group": "P2_1", "cell": {"a": 10.277, "b": 6.187, "c": 11.957, "beta": 113.21}, "sites": [["C", "2a", 0.0138, 0, 0.1824], ["C", "2a", 0.0231, 0.7089, 0.6435], ["C", "2a", 0.025, 0.2618, 0.8252], ["C", "2a", 0.0793, 0.0952, 0.3135], ["C", "2a", 0.1102, 0.6322, 0.9041], ["C", "2a", 0.1681, 0.9312, 0.4075], ["C", "2a", 0.3409, 0.2858, 0.1867], ["C", "2a", 0.3954, 0.5332, 0.5663], ["C", "2a", 0.3966, 0.2496, 0.6976], ["C", "2a", 0.3984, 0.1803, 0.113], ["C", "2a", 0.4065, 0.4748, 0.2464], ["C", "2a", 0.415, 0.9429, 0.8358], ["C", "2a", 0.472, 0.0538, 0.7643], ["C", "2a", 0.4802, 0.7581, 0.8981], ["H", "2a", 0.0281, 0.2621, 0.4396], ["H", "2a", 0.0596, 0.6768, 0.2211], ["H", "2a", 0.0633, 0.2155, 0.9105], ["H", "2a", 0.0669, 0.8308, 0.6975], ["H", "2a", 0.0835, 0.7851, 0.898], ["H", "2a", 0.0964, 0.2396, 0.791], ["H", "2a", 0.0967, 0.6072, 0.6446], ["H", "2a", 0.1061, 0.8193, 0.4176], ["H", "2a", 0.135, 0.582, 0.9877], ["H", "2a", 0.1919, 0.6143, 0.882], ["H", "2a", 0.2184, 0.0042, 0.4854], ["H", "2a", 0.2367, 0.8646, 0.3799], ["H", "2a", 0.3078, 0.4885, 0.4993], ["H", "2a", 0.331, 0.9943, 0.842], ["H", "2a", 0.3538, 0.0538, 0.0699], ["H", "2a", 0.3676, 0.5507, 0.2951], ["H", "2a", 0.3729, 0.635, 0.6189], ["H", "2a", 0.4422, 0.6846, 0.9481], ["H", "2a", 0.4581, 0.6033, 0.5333], ["B", "2a", 0.2132, 0.1882, 0.2091], ["O", "2a", 0.1301, 0.0262, 0.1412], ["O", "2a", 0.1794, 0.2559, 0.3032], ["O", "2a", 0.2854, 0.3132, 0.6967], ["O", "2a", 0.4653, 0.3456, 0.6364]]}}, "values": {"formation_energy_eV_per_atom": -0.349, "energy_above_hull_meV_per_atom": 155, "cohesive_energy_eV_per_atom": 4.82, "band_gap_eV": 4.08, "gap_is_direct": true, "least_direct_gap_eV": 4.08, "density_g_per_cm3": 1.31, "volume_Å3_per_atom": 8.77, "magnetic_order": "none", "covalent_groups_of_non_metals_per_formula_unit": {"C14H19BO4": 1}, "dimensions_of_bonding": 0, "is_polar": true, "nearest_neighbours_Å": {"C–H": 1.08, "C–O": 1.22, "B–O": 1.36, "C–C": 1.39}, "neighbours": {"C1 and C4": "1 O at 1.46 to 1.47 Å and 3 C at 1.51 to 1.56 Å", "C2, C3, C5 and C6": "3 H at 1.09 Å and 1 C at 1.51 to 1.52 Å", "C7": "2 C at 1.40 Å (118° apart) and 1 B at 1.55 Å", "C8": "3 H at 1.09 Å and 1 O at 1.44 Å", "C9": "2 O at 1.22 and 1.34 Å (123° apart) and 1 C at 1.48 Å", "C10, C11, C12 and C14": "1 H at 1.08 to 1.09 Å and 2 C at 1.39 to 1.40 Å (C–C–C 120 to 121°)", "C13": "3 C (1 at 1.39, 1 at 1.40 and 1 at 1.48 Å)", "H1, H2, H3, H4, H5, H6, H7, H8, H9, H10, H11, H12, H13, H14, H15, H16, H17, H18 and H19": "1 C at 1.08 to 1.09 Å", "B": "2 O at 1.36 and 1.37 Å (114° apart) and 1 C at 1.55 Å", "O1 and O2": "1 B at 1.36 to 1.37 Å and 1 C at 1.46 to 1.47 Å (B–O–C 106 to 107°)", "O3": "1 C at 1.22 Å", "O4": "2 C at 1.34 and 1.44 Å (115° apart)"}, "lowest_mixture_of_other_formulas": [{"formula": "CH4", "space_group": "I-43m", "share_of_atoms": 0.461, "formation_energy_eV_per_atom": -0.258, "structure_is_from": "the Materials Project"}, {"formula": "C", "share_of_atoms": 0.276}, {"formula": "H3BO3", "space_group": "P3_2", "share_of_atoms": 0.184, "formation_energy_eV_per_atom": -1.633, "structure_is_from": "the Materials Project"}, {"formula": "H2O", "space_group": "R-3", "share_of_atoms": 0.079, "formation_energy_eV_per_atom": -1.067, "structure_is_from": "the Materials Project"}], "energy_above_that_mixture_meV_per_atom": 155}, "measured": ["Measured at 98 K: a = 10.277 Å, b = 6.187 Å, c = 11.957 Å and β = 113.21° (Jin et al., Journal of the American Chemical Society, 2020; COD 4133912). The relaxed volume is 4.7% smaller. In the measured cell, the relaxed fractional coordinates put every atom but H within 0.10 Å of its measured place, and every H within 0.25 Å. A measured place of H is often rough, above all where it was found with X-rays, which hardly see H and put it too near the atom that it is bonded to."], "notes_on_the_results": {"notes": ["DFT reaches this structure both by itself and after a learned potential has taken the relaxation's first steps. No distortion of lower symmetry was looked for, except any that an order of spins or orbitals brings, so the crystal may be unstable against one.", "The strongest bonds, judged by their lengths, form separate C₁₄H₁₉BO₄ groups, and the shortest contact between those is H–H at 2.17 Å. Between atoms other than H it is C–C at 3.26 Å.", "No moments survive from a start with parallel spins.", "The band gap is direct, at a point near k = (0, 0.41, 0.49). The valence bands are as high at a point near k = (0.5, 0.4, −0.5), to within 0.01 eV. Here k is in the reciprocal axes of the conventional cell."]}, "run_times": {"relaxation_and_ground_state": ["The learned potential PET-MAD, first guess at the structure, which DFT may not use (76 atoms): 54 s on 4 vCPUs (AMD EPYC).", "r²SCAN+rVV10 single point, 2 runs (76 atoms, spin-polarised): 24 s (18 k-points) and 35 s (12 k-points) on 16 vCPUs (Intel Xeon).", "r²SCAN+rVV10 relaxation, 3 runs (76 atoms): from 31 s (12 k-points, 13 steps) to 45 s (60 k-points, 2 steps) on 16 vCPUs, summing to 2.0 min.", "r²SCAN+rVV10 single point with band energies, 3 runs (76 atoms, 16 k-points): from 34 s (bands at 30 k-points) to 61 s (bands at 57 k-points) on 16 vCPUs (Intel Xeon), summing to 2.5 min.", "Together these used 92 vCPU-minutes."]}}